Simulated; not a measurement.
{"formula": "BaTeS3", "space_group": "Pnma", "property": "point defect", "of": {"defect": "P on S's site", "site": ["S", "8d", 0.1232, 0.514, 0.8416]}, "method": {"name": "HSE06 supercell at one k-point, with the atoms held where r²SCAN+rVV10 left them after a search in PBEsol, and corrected for its size", "program": "VASP 6.6.1, with our DFT code for the band gap and the permittivities, and pydefect 0.10.1 for the correction", "known_error": "Only two deep acceptors' levels were checked, which were 0.06 and 0.13 eV deeper than measured; it binds localised holes less deeply than our study in r²SCAN, by up to 2 eV in the widest gaps."}, "notes": ["Charges from +3 to −1 were calculated, in a supercell of 60 atoms whose images lie 10.2 Å apart. There, at one mean-value k-point, away from Γ, VASP relaxed 17 defect structures with PBEsol, and then, with r²SCAN+rVV10, the best at each charge that the defect held. A relaxation stops, often at its first step in the second functional, once it is predicted to gain under 4 meV more in the first or 8 meV in the second, and that gain is counted. One that runs out of steps may have up to 50 meV left. The size correction (after Kumagai and Oba) uses a static permittivity of 11.0 to 17.4 by axis. Of two sites it is on the one that is lowest at a charge of −1, by 0.02 eV in PBEsol. Its other charges were started only there, and on another site its levels may differ.", "Only the nearest neighbours are listed, so longer bonds may be left out.", "The remaining notes are on the crystal's structure and ground state.", "The gap in r²SCAN+rVV10 is typically 20 to 30% too narrow, by our tests."], "caution": "Some of these results are doubtful; see the notes after them.", "structure": {"cell": {"a": 7.435, "b": 6.912, "c": 10.981}, "sites": [["Ba", "4c", 0.245, 0.25, 0.0869], ["Te", "4c", 0.4767, 0.25, 0.7552], ["S", "4c", 0.1309, 0.25, 0.5556], ["S", "8d", 0.1232, 0.514, 0.8416]], "relaxed_in": "r²SCAN+rVV10", "starting_structure": "a calculated one from the Materials Project"}, "values": {"host_band_gap_eV": 2.68, "stable_charges": [3, 2, 1, 0, -1], "transition_levels": [{"charges": "+3/+2", "above_valence_band_eV": 0.95, "below_conduction_band_eV": 1.73}, {"charges": "+2/+1", "above_valence_band_eV": 0.99, "below_conduction_band_eV": 1.69}, {"charges": "+1/0", "above_valence_band_eV": 1.25, "below_conduction_band_eV": 1.43}, {"charges": "0/-1", "above_valence_band_eV": 1.31, "below_conduction_band_eV": 1.37}]}, "ground_state": {"method": "r²SCAN+rVV10", "program": "our DFT code", "energy_above_hull_meV_per_atom": 0, "magnetic_order": "none"}, "notes_on_the_results": {"notes": ["VASP then ran HSE06 on six of the defect's structures and on the perfect cell, with the atoms held. Those are the states that were stable in r²SCAN or might become so, and the hybrid hasn't tested any other charge. The valence-band top is the perfect cell's highest level, moved by r²SCAN's step from its k-point to the true top, and the gap of 2.7 eV is HSE06's by our DFT code. These values leave out spin–orbit coupling, which narrows the ground state's gap by 0.03 eV.", "As the Fermi level rises through the gap, the defect's charge goes from +3 to +2, then +1, then 0, then −1. (+3/+2) lies 0.95 eV above the valence-band top and 1.73 eV below the conduction-band bottom. (+2/+1) lies 0.99 eV above the valence-band top and 1.69 eV below the conduction-band bottom. (+1/0) lies 1.25 eV above the valence-band top and 1.43 eV below the conduction-band bottom. (0/−1) lies 1.31 eV above the valence-band top and 1.37 eV below the conduction-band bottom.", "Counting from the valence-band top, the study from r²SCAN+rVV10's energies, in the same gap, has (+3/+2) at 0.82 eV; (+2/+1) at 1.01 eV; (+1/0) unsettled at 1.04 eV; (0/−1) at 1.42 eV. That study's energy at a charge of 0 isn't plain r²SCAN's, whose self-interaction tends to spread a carrier. The trapped hole's energy is taken from its orbital, as calculated in the same structure without that carrier.", "At a charge of −1, it has 1 S at 2.07 Å, 2 Te at 2.49 to 2.92 Å and 1 Ba at 3.19 Å, where S had 2 Te at 2.38 to 3.34 Å and 3 Ba at 3.28 to 3.38 Å (of which 2 Ba are now 3.90 to 4.01 Å away), and lies 0.5 Å off the site, and one S atom has moved 1.5 Å towards the defect's site. At a charge of 0, with one unpaired electron and 55% of the atoms' spin on one Te, it has 1 S at 2.08 Å, 2 Te at 2.50 to 3.01 Å and 1 Ba at 3.25 Å, where S had 2 Te at 2.38 to 3.34 Å and 3 Ba at 3.28 to 3.38 Å (of which 2 Ba are now 3.80 to 3.83 Å away), and lies 0.4 Å off the site, and one S atom has moved 1.4 Å towards the defect's site. At a charge of +1, it has 1 S at 2.08 Å, 2 Te at 2.56 to 3.16 Å and 1 Ba at 3.32 Å, where S had 2 Te at 2.38 to 3.34 Å and 3 Ba at 3.28 to 3.38 Å (of which 2 Ba are now 3.66 Å away), and lies 0.4 Å off the site, and one S atom has moved 1.2 Å towards the defect's site. At a charge of +2, with one unpaired electron and 57% of the atoms' spin on one Te, it has 2 S at 2.03 to 2.06 Å, 1 Te at 3.26 Å and 1 Ba at 3.40 Å, where S had 2 Te at 2.38 to 3.34 Å and 3 Ba at 3.28 to 3.38 Å (of which 2 Ba are now 4.06 to 4.21 Å away and 1 Te is now 2.92 Å away), and lies 1.2 Å off the site, and 2 S atoms have moved 0.9 to 1.1 Å towards the defect's site. At a charge of +3, it has 2 S at 2.05 Å, 1 Te at 3.28 Å and 1 Ba at 3.45 Å, where S had 2 Te at 2.38 to 3.34 Å and 3 Ba at 3.28 to 3.38 Å (of which 2 Ba are now 4.00 to 4.29 Å away and 1 Te is now 2.93 Å away), and lies 1.3 Å off the site, and one S atom has moved 1.1 Å towards the defect's site.", "With self-interaction taken out, the study in r²SCAN traps a hole 1.42 eV from the valence-band top, at a charge of 0. Methods can differ by half an eV or more on such a carrier, even on one structure.", "The charges +2 and 0 are stable by 0.03 eV at most, which is within this method's error, so they may not all be stable. HSE06 often makes so wide a gap too narrow, by a few tenths of an eV or, in the widest, by over 2 eV, so levels may lie further from one edge or both than is given, and one just inside the true gap may be missed."]}, "run_times": {"this_property": ["Our DFT code, r²SCAN single point, 2 runs (20 atoms): 11 s (24 k-points) and 19 s (72 k-points) on 4 vCPUs (AMD EPYC).", "Our DFT code, r²SCAN single point with band energies, 2 runs (20 atoms, 24 k-points): 7 s (bands at 16 k-points) and 10 s (bands at 44 k-points) on 16 vCPUs (AMD EPYC).", "Our DFT code, r²SCAN single point with band energies (20 atoms, 24 k-points, bands at 14 k-points): 16 s on 4 vCPUs (AMD EPYC).", "Our DFT code, HSE06 single point with band energies (20 atoms, 24 k-points, bands at 3 k-points): 2.4 min on 32 vCPUs (AMD EPYC).", "Our DFT code, r²SCAN single point with band energies (20 atoms, 54 k-points, bands at 4 k-points): 27 s on 4 vCPUs (AMD EPYC).", "Our DFT code, r²SCAN DFPT Γ-point phonons, permittivity and Born charges with their ground state (20 atoms, 36 k-points, 75-point k-mesh for the density and further k-points of its own for the field's response): 2.1 min on 16 vCPUs (AMD EPYC).", "Our DFT code, r²SCAN DFPT Γ-point phonons with their ground state (20 atoms, 96 k-points): 2.2 min on 16 vCPUs (AMD EPYC).", "pydefect, finite-size charge corrections, 26 runs: 2 to 3 s each on 4 vCPUs, summing to 57 s.", "Its runs, timed or not, include those on the perfect crystal, and the semilocal search for the defect's structures."]}}